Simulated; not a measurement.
{"material": "HfO2 with Gd on 6.25% of the cation sites and compensating vacancies on 1.56% of the O sites, as a (111) film at -1% biaxial strain", "series": ["Fluorite oxides with 2 Gd on cation sites and 1 anion vacancy, in a cell of 32 formula units, as a (111) film at -1% strain: the host changes", "HfO2 with 2 X on cation sites and 1 anion vacancy, in a cell of 32 formula units, as a (111) film at -1% strain: the element X changes", "HfO2 with 2 Gd on cation sites and 1 anion vacancy, in a cell of 32 formula units, as a (111) film: the strain changes"], "method": "Plane-wave PAW DFT in our DFT code, with static nuclei, in a neutral periodic cell of 32 formula units, Hf30Gd2O63. Structures were searched with the learned potential PET-MAD, which also proposed the steps, and relaxed on r²SCAN+rVV10's forces at the k-point (¼, ¼, ¼). Values in r²SCAN, PBEsol and LDA are each relaxed again in that functional, on its own lattice, and HSE06's are single points on the r²SCAN+rVV10 structures. Energies, gaps and charges are taken on four k-points that include Γ, after a search for lower electronic states, which also tries spin in the main method, and in the others if the gap is narrow. A gap is between the last filled and the first empty level there, a defect's included. The smooth cutoff is centred at 570 eV, or 510 eV in HSE06. The film is a bulk cell with no surfaces, whose plane is held at this strain from the same composition's stress-free polar phase (positive is tensile). It can stretch and shear out of that plane. The polar phase's long axis is a, its polar and spacer layers alternate along b, and its polar axis is c. Space groups are those of the pure oxides. The starting state was tested for a plateau by relaxing its atoms further, towards 0.001 eV/Å, and then its cell if they moved, and any fall of over 0.5 meV per formula unit was kept. The reversed states and any minimum on a route weren't tested so. The cations are in one fixed quasi-random arrangement. The 4f shell of Gd is held in the core. Coordinations are Hoppe's effective ones, with their weighted bond lengths. The dopants' and vacancies' sites aren't searched again in the reversed state, so it can differ in energy. Uniform reversal is a climbing elastic band on which the rows of anions along c are held in step, as is the ions' net shift along a and b. The atoms are otherwise free. A barrier is its top over the starting state. That top wasn't tested for a second unstable direction, so a lower way may lie beside it. The polarisation is half the charge that a reversal moves along c, by Berry phases. Those phases, and the images' and the reversed state's energies, are at (¼, ¼, ¼). The steepest slope is the field along c at which the band's own path would run downhill throughout. Nothing is relaxed in a field, so it only estimates the intrinsic coercive field. Real films switch by nuclei and moving walls, at lower fields. The free path holds no atoms, and its barrier depends on the cell's size. It was searched with PET-MAD, on which its way between the saddles rests. The other methods have only the saddle that is highest in the main one.", "known_errors": ["The checks against measurements give mean differences, for r²SCAN+rVV10 unless another method is named. Our marks were set beforehand. A value's is in brackets, and changes between compositions or stresses have to be within 50% of their size, with 80% going the right way.", "The polarisation by the tetragonal route, against spontaneous ones inferred from Y-doped HfO2 films: 12% off on 3 values (mark 20%). This met our marks.", "That polarisation, against √3 times the remanent one of (111) HfO2 films with Ce, Y or Zr: 2.1 times as large on 5 values (mark 20%); the changes are 46% off; 2 of 2 go the right way. This missed our marks. A remanent value counts only the part of a film that is polar and switches.", "The steepest slope of a uniform reversal's energy against its polarisation, on the route where it's least, against the coercive fields along c of (111) HfO2 films with Ce, Y or Zr: 7.7 times as large on 5 values (mark 50%). This missed our marks. Films switch by nuclei and moving walls.", "Barriers have no measured values. Other dopants weren't checked, nor the effects of vacancies or strain.", "VASP's r²SCAN+rVV10 differs by 4% on 22 barriers (of 74 meV per formula unit on average).", "In undoped crystals, on 24 barriers (of 106 meV per formula unit on average), the differences from the RPA are 5% for r²SCAN+rVV10, 7% for r²SCAN, 5% for PBEsol, 9% for LDA and 12% for HSE06.", "The free path is searched twice, the second time harder, and the lower sound one is kept. ", "Our DFT code warns that the Berry phases' mesh is coarse, but 2×2×4 k-points changed 15 polarisations by 0.3% at most.", "Another quasi-random arrangement of the dopants changed 48 uniform barriers by 11% on average, and 37 meV per formula unit at most."], "starting_state": {"r²SCAN+rVV10": {"a_b_c_A": [5.223, 5.02, 5.068], "angles_deg": [89.1, 89.3, 89.3], "volume_per_cation_site_A3": 33.21, "by_element": {"Gd": {"coordination": 6.4, "bond_A": 2.282, "bader_charge_e": 2.19}, "Hf": {"coordination": 6.7, "bond_A": 2.123, "bader_charge_e": 2.72}, "O": {"coordination": 3.4, "bond_A": 2.127, "bader_charge_e": -1.37}}, "mean_anion_shifts_from_fluorite_A": {"tetragonal_along_a": 0.341, "polar_along_c": 0.279, "antipolar_along_c": 0.278}, "mean_stress_in_the_plane_GPa": -3.8}, "gap_eV": {"r²SCAN+rVV10": 3.77, "HSE06": 4.88}}, "uniform_reversal": {"by the tetragonal structure": {"motion": "The threefold oxygens go back through their fluorite sites, and the same layers end polar.", "barrier_meV_per_formula_unit": {"r²SCAN+rVV10": 71.3, "r²SCAN": 70.7, "PBEsol": 65.0, "LDA": 62.3, "HSE06": 63.4}, "polarisation_uC_per_cm2": {"r²SCAN+rVV10": 50.9, "r²SCAN": 49.1, "PBEsol": 51.1, "LDA": 53.2}, "steepest_slope_as_a_field_there_and_back_MV_per_cm": {"r²SCAN+rVV10": [14.6, 11.8], "r²SCAN": [14.3, 11.4], "PBEsol": [13.9, 11.1], "LDA": [13.5, 10.9]}, "reversed_state's_energy_meV_per_formula_unit": {"r²SCAN+rVV10": 26.5, "r²SCAN": 25.8, "PBEsol": 23.3, "LDA": 23.8}, "r²SCAN+rVV10": {"band": "It began as a straight one by the undistorted tetragonal structure, since a band by way of the relaxed tetragonal minimum was higher.", "polarisation_normal_to_the_film_uC_per_cm2": 30.0, "anions'_mean_travel_against_the_cations_A": 0.55, "effective_charge_of_an_anion_over_that_travel_e": -1.95, "images": {"charge_switched_uC_per_cm2": [0.0, 6.1, 12.4, 19.7, 28.0, 36.4, 50.7, 62.4, 71.3, 81.0, 88.9, 95.6, 101.8], "energy_meV_per_formula_unit": [0.0, 7.2, 25.0, 45.2, 58.4, 61.4, 61.1, 67.7, 71.3, 64.9, 48.7, 33.1, 26.5], "largest_force_left_eV_per_A": 0.08}}, "top": {"r²SCAN+rVV10": {"a_b_c_A": [5.215, 5.056, 5.057], "angles_deg": [88.8, 89.5, 89.0], "volume_per_cation_site_A3": 33.33, "by_element": {"Gd": {"coordination": 6.8, "bond_A": 2.286, "bader_charge_e": 2.2}, "Hf": {"coordination": 6.4, "bond_A": 2.125, "bader_charge_e": 2.73}, "O": {"coordination": 3.3, "bond_A": 2.132, "bader_charge_e": -1.37}}, "mean_anion_shifts_from_fluorite_A": {"tetragonal_along_a": 0.272, "polar_along_c": -0.099, "antipolar_along_c": -0.073}, "mean_stress_in_the_plane_GPa": -2.7}, "gap_eV": {"r²SCAN+rVV10": 4.19, "HSE06": 5.32}}}, "with the layers changing roles": {"motion": "The spacer layers turn polar as the polar ones turn into spacers. Halfway is the Pbcn structure, or the tetragonal one where the antipolar shift vanishes.", "barrier_meV_per_formula_unit": {"r²SCAN+rVV10": 67.2, "r²SCAN": 66.6, "PBEsol": 61.9, "LDA": 59.3, "HSE06": 60.2}, "polarisation_uC_per_cm2": {"r²SCAN+rVV10": 51.6, "r²SCAN": 49.6, "PBEsol": 51.7, "LDA": 53.9}, "steepest_slope_as_a_field_there_and_back_MV_per_cm": {"r²SCAN+rVV10": [14.3, 11.0], "r²SCAN": [14.0, 10.4], "PBEsol": [13.7, 10.1], "LDA": [13.2, 9.8]}, "reversed_state's_energy_meV_per_formula_unit": {"r²SCAN+rVV10": 19.0, "r²SCAN": 18.9, "PBEsol": 19.2, "LDA": 20.5}, "antipolar_shift_near_halfway_A": {"r²SCAN+rVV10": 0.04, "r²SCAN": 0.04, "PBEsol": 0.03, "LDA": 0.02}, "r²SCAN+rVV10": {"polarisation_normal_to_the_film_uC_per_cm2": 30.4, "anions'_mean_travel_against_the_cations_A": 0.557, "effective_charge_of_an_anion_over_that_travel_e": -1.95, "images": {"charge_switched_uC_per_cm2": [0.0, 6.7, 13.2, 20.5, 27.7, 36.4, 54.5, 69.0, 75.5, 82.3, 89.3, 96.2, 103.2], "energy_meV_per_formula_unit": [0.0, 8.4, 26.7, 46.1, 57.3, 61.1, 61.1, 67.3, 64.7, 56.2, 42.3, 27.1, 19.0], "largest_force_left_eV_per_A": 0.06}}, "top": {"r²SCAN+rVV10": {"a_b_c_A": [5.198, 5.061, 5.059], "angles_deg": [88.8, 89.6, 89.2], "volume_per_cation_site_A3": 33.26, "by_element": {"Gd": {"coordination": 7.0, "bond_A": 2.299, "bader_charge_e": 2.2}, "Hf": {"coordination": 6.4, "bond_A": 2.123, "bader_charge_e": 2.73}, "O": {"coordination": 3.3, "bond_A": 2.13, "bader_charge_e": -1.37}}, "mean_anion_shifts_from_fluorite_A": {"tetragonal_along_a": 0.27, "polar_along_c": -0.085, "antipolar_along_c": 0.087}, "mean_stress_in_the_plane_GPa": -3.3}, "gap_eV": {"r²SCAN+rVV10": 4.18, "HSE06": 5.29}}}, "across the cation planes": {"motion": "The threefold oxygens go on through a plane of cations, by the Pbcm structure. That moves charge the opposite way to the other two routes.", "barrier_meV_per_formula_unit": {"r²SCAN+rVV10": 154.1, "r²SCAN": 166.0, "PBEsol": 155.1, "LDA": 152.9, "HSE06": 179.7}, "polarisation_uC_per_cm2": {"r²SCAN+rVV10": 66.1, "r²SCAN": 67.4, "PBEsol": 66.2, "LDA": 66.0}, "steepest_slope_as_a_field_there_and_back_MV_per_cm": {"r²SCAN+rVV10": [17.9, 17.4], "r²SCAN": [18.5, 18.4], "PBEsol": [18.0, 17.8], "LDA": [18.6, 18.2]}, "reversed_state's_energy_meV_per_formula_unit": {"r²SCAN+rVV10": 6.5, "r²SCAN": 6.8, "PBEsol": 6.3, "LDA": 6.1}, "r²SCAN+rVV10": {"polarisation_normal_to_the_film_uC_per_cm2": 38.9, "anions'_mean_travel_against_the_cations_A": 0.683, "effective_charge_of_an_anion_over_that_travel_e": -2.04, "images": {"charge_switched_uC_per_cm2": [0.0, 7.0, 16.1, 29.3, 45.8, 64.6, 84.5, 101.5, 115.3, 125.2, 132.1], "energy_meV_per_formula_unit": [0.0, 10.4, 43.2, 87.1, 133.7, 154.0, 136.1, 93.6, 45.8, 15.1, 6.5], "largest_force_left_eV_per_A": 0.07}}, "top": {"r²SCAN+rVV10": {"a_b_c_A": [5.263, 4.971, 4.996], "angles_deg": [90.5, 89.6, 89.4], "volume_per_cation_site_A3": 32.67, "by_element": {"Gd": {"coordination": 6.5, "bond_A": 2.313, "bader_charge_e": 2.19}, "Hf": {"coordination": 6.2, "bond_A": 2.109, "bader_charge_e": 2.71}, "O": {"coordination": 3.1, "bond_A": 2.105, "bader_charge_e": -1.36}}, "mean_anion_shifts_from_fluorite_A": {"tetragonal_along_a": 0.356, "polar_along_c": 0.606, "antipolar_along_c": 0.606}, "mean_stress_in_the_plane_GPa": -2.2}, "gap_eV": {"r²SCAN+rVV10": 3.81, "HSE06": 4.86}}}}, "easiest_uniform_route": {"r²SCAN+rVV10": "with the layers changing roles", "r²SCAN": "with the layers changing roles", "PBEsol": "with the layers changing roles", "LDA": "with the layers changing roles", "HSE06": "with the layers changing roles"}, "lowest_free_path_found": {"search": "PET-MAD relaxed 14 paths, towards 3 reversed states. The one that was kept, by its r²SCAN+rVV10 top, began as the route across the cation planes, taken by single rows of oxygen. It has 9 high summits in PET-MAD, of which r²SCAN+rVV10 refined 4.", "barrier_meV_per_formula_unit": {"r²SCAN+rVV10": 42.3, "r²SCAN": 36.8, "PBEsol": 34.4, "LDA": 41.1, "HSE06": 33.2}, "PET-MAD": {"deepest_well_on_the_way_under_both_polar_states_meV_per_formula_unit": 2}, "r²SCAN+rVV10": {"barrier_eV_per_cell": 1.35, "barrier_over_the_lowest_uniform_one": 0.63, "rows_of_oxygen_at_the_top": {"under a fifth of the way": 1, "on their way": 3, "over four fifths of the way": 4}}, "top": {"r²SCAN+rVV10": {"a_b_c_A": [5.187, 5.061, 5.154], "angles_deg": [87.7, 88.7, 89.3], "volume_per_cation_site_A3": 33.79, "by_element": {"Gd": {"coordination": 6.4, "bond_A": 2.281, "bader_charge_e": 2.19}, "Hf": {"coordination": 6.6, "bond_A": 2.122, "bader_charge_e": 2.72}, "O": {"coordination": 3.3, "bond_A": 2.125, "bader_charge_e": -1.36}}, "mean_anion_shifts_from_fluorite_A": {"tetragonal_along_a": 0.271, "polar_along_c": 0.749, "antipolar_along_c": 0.754}, "mean_stress_in_the_plane_GPa": -1.6}, "gap_eV": {"r²SCAN+rVV10": 4.12, "HSE06": 5.22}}}, "changes": {"from": "HfO2 with Gd on 6.25% of the cation sites and compensating vacancies on 1.56% of the O sites, as a (111) film at 0% biaxial strain", "the barrier to uniform reversal by the tetragonal structure, in meV per formula unit": {"r²SCAN+rVV10": 12.0, "r²SCAN": 12.6, "PBEsol": 9.8, "LDA": 7.4, "HSE06": 9.8, "methods_agree_on_the_sign": "yes"}, "the barrier to uniform reversal with the layers changing roles, in meV per formula unit": {"r²SCAN+rVV10": 1.0, "r²SCAN": 1.5, "PBEsol": 1.0, "LDA": 0.4, "HSE06": -1.5, "methods_agree_on_the_sign": "too close to tell"}, "the barrier to uniform reversal across the cation planes, in meV per formula unit": {"r²SCAN+rVV10": -6.4, "r²SCAN": -5.5, "PBEsol": -5.5, "LDA": -6.5, "HSE06": -6.1, "methods_agree_on_the_sign": "yes"}, "the barrier on the lowest free path found, in meV per formula unit": {"r²SCAN+rVV10": -6.0, "r²SCAN": -10.2, "PBEsol": -10.0, "LDA": -1.7, "HSE06": -11.1, "methods_agree_on_the_sign": "too close to tell", "note": "The two paths lead to different reversed states, by different routes, which the methods can rank differently."}, "the polarisation that reverses by the tetragonal structure, in μC/cm²": {"r²SCAN+rVV10": 1.8, "r²SCAN": 1.8, "PBEsol": 1.7, "LDA": 1.6, "methods_agree_on_the_sign": "yes"}, "the polarisation that reverses across the cation planes, in μC/cm²": {"r²SCAN+rVV10": -0.8, "r²SCAN": -0.8, "PBEsol": -0.7, "LDA": -0.8, "methods_agree_on_the_sign": "yes"}}, "r²SCAN+rVV10_structure_at_the_top_with_the_layers_changing_roles": {"cell_A": [[10.395, 0.149, 0.067], [-0.001, 10.121, 0.067], [-0.001, 0.149, 10.117]], "fractional_positions": {"Gd": "0.0002 0.9949 0.0243; 0.2432 0.5023 0.2740", "Hf": "0.0059 0.9979 0.5223; 0.9886 0.2528 0.2753; 0.9965 0.2572 0.7730; 0.0030 0.5004 0.0212; 0.0088 0.4924 0.5228; 0.9879 0.7497 0.2724; 0.9969 0.7507 0.7687; 0.2412 0.9970 0.2829; 0.2445 0.9955 0.7725; 0.2387 0.2331 0.0061; 0.2637 0.2561 0.5260; 0.2441 0.5033 0.7784; 0.2566 0.7608 0.0327; 0.2622 0.7550 0.5273; 0.5013 0.0113 0.0250; 0.5090 0.9970 0.5289; 0.5038 0.2447 0.2790; 0.4938 0.2607 0.7794; 0.5076 0.5185 0.0103; 0.5049 0.4992 0.5232; 0.4977 0.7557 0.2758; 0.4908 0.7609 0.7761; 0.7446 0.0010 0.2748; 0.7489 0.9958 0.7759; 0.7556 0.2489 0.0173; 0.7596 0.2536 0.5284; 0.7385 0.5020 0.2734; 0.7504 0.5011 0.7720; 0.7557 0.7532 0.0190; 0.7605 0.7533 0.5251", "O": "0.1575 0.1105 0.1352; 0.0856 0.1081 0.3732; 0.1663 0.1122 0.6233; 0.1114 0.1278 0.8789; 0.1035 0.3614 0.1425; 0.1373 0.3583 0.4066; 0.1092 0.3724 0.6524; 0.1428 0.3738 0.8961; 0.1485 0.6139 0.1129; 0.0888 0.6170 0.3853; 0.1617 0.6186 0.6328; 0.0898 0.6092 0.8725; 0.1136 0.8569 0.1579; 0.1479 0.8699 0.4059; 0.1057 0.8734 0.6502; 0.1481 0.8633 0.8919; 0.3997 0.1731 0.1250; 0.3430 0.1367 0.3831; 0.4183 0.1419 0.6351; 0.3532 0.1280 0.8807; 0.4004 0.3788 0.3915; 0.3563 0.3877 0.6484; 0.3895 0.3820 0.9131; 0.4007 0.6360 0.1358; 0.3503 0.6450 0.3913; 0.4145 0.6388 0.6377; 0.3485 0.6360 0.8867; 0.3553 0.8961 0.1467; 0.4001 0.8870 0.3990; 0.3583 0.8850 0.6490; 0.3953 0.8843 0.9016; 0.6451 0.1321 0.1422; 0.5951 0.1063 0.3854; 0.6655 0.1088 0.6304; 0.6028 0.1340 0.8904; 0.5663 0.3912 0.1520; 0.6492 0.3614 0.3921; 0.6055 0.3643 0.6443; 0.6427 0.3852 0.8978; 0.6497 0.6287 0.1347; 0.5901 0.6103 0.3801; 0.6623 0.6081 0.6260; 0.6056 0.6359 0.8826; 0.5980 0.8857 0.1518; 0.6480 0.8638 0.3969; 0.6088 0.8652 0.6505; 0.6401 0.8868 0.9049; 0.8904 0.1417 0.1415; 0.8402 0.1350 0.3882; 0.9167 0.1414 0.6317; 0.8492 0.1310 0.8818; 0.8381 0.3853 0.1439; 0.8940 0.3852 0.3979; 0.8578 0.3830 0.6496; 0.8951 0.3739 0.8998; 0.9026 0.6354 0.1311; 0.8360 0.6383 0.3776; 0.9107 0.6367 0.6287; 0.8472 0.6257 0.8860; 0.8456 0.8752 0.1523; 0.8979 0.8814 0.3982; 0.8558 0.8853 0.6443; 0.8865 0.8674 0.8898"}}, "run_times": ["tighter r²SCAN+rVV10 relaxations of the phases in our DFT code, 6 runs (95 atoms): 67 to 97 s each on 8 vCPUs (AMD EPYC, AMD EPYC 9755).", "one route's r²SCAN+rVV10 relaxations and elastic bands in our DFT code, with starts and steps from PET-MAD, 4 runs (95 atoms): 1,020 to 2,386 s each on 8 vCPUs (AMD EPYC 9755).", "a search for paths with PET-MAD, and its r²SCAN+rVV10 saddles in our DFT code, 2 runs (95 atoms): 1,149 to 1,700 s each on 16 vCPUs (Intel Xeon 6975P-C).", "r²SCAN+rVV10 single points in our DFT code, with a search for lower electronic states and Bader charges (95 atoms): 2,329 s on 8 vCPUs (AMD EPYC 9755).", "the phases, bands and saddle relaxed again in r²SCAN, in our DFT code, with steps from PET-MAD (95 atoms): 2,824 s on 8 vCPUs (AMD EPYC 9755).", "tighter r²SCAN relaxations of the phases in our DFT code (95 atoms): 310 s on 8 vCPUs (AMD EPYC 9755).", "r²SCAN single points in our DFT code, with a search for lower electronic states (95 atoms): 972 s on 8 vCPUs (AMD EPYC 9755).", "the phases, bands and saddle relaxed again in PBEsol, in our DFT code, with steps from PET-MAD (95 atoms): 1,628 s on 8 vCPUs (AMD EPYC 9755).", "tighter PBEsol relaxations of the phases in our DFT code (95 atoms): 275 s on 8 vCPUs (AMD EPYC 9755).", "PBEsol single points in our DFT code, with a search for lower electronic states (95 atoms): 592 s on 8 vCPUs (AMD EPYC 9755).", "the phases, bands and saddle relaxed again in LDA, in our DFT code, with steps from PET-MAD (95 atoms): 1,978 s on 8 vCPUs (Intel Xeon 6975P-C).", "tighter LDA relaxations of the phases in our DFT code (95 atoms): 247 s on 8 vCPUs (AMD EPYC 9755).", "LDA single points in our DFT code, with a search for lower electronic states (95 atoms): 569 s on 8 vCPUs (AMD EPYC 9755).", "HSE06 single points in our DFT code, with a search for lower electronic states (95 atoms): 81 s on one H100.", "r²SCAN+rVV10 single points in our DFT code, with a search for lower electronic states and Berry phases (95 atoms): 2,464 s on 8 vCPUs (AMD EPYC 9755).", "r²SCAN single points in our DFT code, with a search for lower electronic states and Berry phases (95 atoms): 4,230 s on 8 vCPUs (AMD EPYC 9755).", "PBEsol single points in our DFT code, with a search for lower electronic states and Berry phases (95 atoms): 1,975 s on 8 vCPUs (AMD EPYC 9755).", "LDA single points in our DFT code, with a search for lower electronic states and Berry phases (95 atoms): 1,913 s on 8 vCPUs (AMD EPYC 9755)."]}